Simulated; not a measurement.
{"formula": "GdNiC2", "space_group": "Amm2", "property": "magnetic ground state among collinear orders", "method": {"name": "r²SCAN", "program": "dft", "known_error": "On compounds whose moments are Gd's in our tests, it told rightly whether a magnet has a net moment or is an antiferromagnet in 74 of 88, and gave a net moment to 14 of the 68 antiferromagnets. Its competing phases and elements may have used one too. Put on one zero, their energies agreed within 0.13 meV per atom in nine of ten, but about one magnetic run in fifty ended in another state."}, "notes": ["The moments are spins alone, and a site's is that within a sphere whose radius is about 0.4 of its atom's shortest bond.", "r²SCAN can choose the wrong magnetic order in a metal."], "caution": "Some of these results are doubtful; see the notes after them.", "values": {"magnetic_order": "antiferromagnetic", "kind_of_order_is_decided_in_this_method": true, "net_moment_μB_per_formula_unit": 0.0, "site_moments_μB": {"Gd": [6.99, -6.99]}, "list_of_orders": [{"order": "the ground state's order (spins opposed in all of the Gd–Gd pairs at 3.68 Å, half at 3.75 Å, all at 4.49 Å and none at 6.02 Å)", "energy_meV_per_magnetic_atom": -7.0}, {"order": "spins opposed in all of the Gd–Gd pairs at 3.68 Å, none at 3.75 Å, none at 4.49 Å and none at 6.02 Å", "energy_meV_per_magnetic_atom": -4.1}, {"order": "spins opposed in all of the Gd–Gd pairs at 3.68 Å, half at 3.75 Å, all at 4.49 Å and all at 6.02 Å", "energy_meV_per_magnetic_atom": -3.8}, {"order": "spins opposed in all of the Gd–Gd pairs at 3.68 Å, half at 3.75 Å, none at 4.49 Å and all at 6.02 Å", "energy_meV_per_magnetic_atom": -3.8}, {"order": "parallel spins", "energy_meV_per_magnetic_atom": 0}]}, "structure": {"cell": {"a": 3.686, "b": 4.493, "c": 6.009}, "sites": [["Gd", "2a", 0, 0, 0], ["Ni", "2b", 0.5, 0, 0.3898], ["C", "4e", 0.5, 0.1519, 0.6993]], "relaxed_in": "r²SCAN", "starting_structure": "a calculated one from the Materials Project"}, "measured": ["The measured magnetic order of its Gd atoms is antiferromagnetic, at low temperature (quoted by Kolincio et al., arXiv:1611.02892, 2016).", "A real order can be non-collinear, or repeat over a longer distance than any of the few arrangements that are calculated."], "ground_state": {"method": "r²SCAN", "program": "dft", "energy_above_hull_meV_per_atom": 0}, "notes_on_the_results": {"notes": ["By their coarse meshes of k-points, the list's energies can be several meV off.", "Spins are opposed in all of the Gd–Gd pairs at 3.69 Å and in half at 3.75 Å. The spins form (110) layers 1.4 Å apart, two up and two down.", "This is the lowest state found from nine collinear starts. The list's distances and energies, per Gd, are from rougher runs with fewer k-points, on the structure relaxed from parallel spins. With the two compared states relaxed and with the full k-points, this state lies 6.7 meV per Gd below parallel spins. The list leaves out further states, from −1.1 up."]}}